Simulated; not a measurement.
{"property": "hyperfine couplings of a paramagnetic defect, as ESR and ENDOR would see them", "host": "monoclinic ZrO₂", "formula": "ZrO2", "defect": "N on a site of O next to Y on a site of Zr", "symbol": "N_O–Y_Zr", "charge": 1, "spin_S": "1/2", "lies_on": "site 2 of O's 2 kinds (3 Zr at a mean 2.09 Å in the crystal)", "method": "Every coupling is calculated by DFT, and not measured, in the plane-wave PAW program VASP 6.6.1 (a patched build), with the tensors as in Szász, Hornos, Marsman and Gali (Phys. Rev. B 88, 075202). Each is under its method's name: the screened hybrid HSE06; DD-PBE0, an unscreened hybrid with a share of 1/ε∞ = 0.206 of exact exchange (with ε∞ from r²SCAN in our DFT code); the meta-GGA r²SCAN; or the GGA PBEsol. With less exact exchange a trapped carrier tends to spread further. The cell has 144 sites, on r²SCAN's lattice from our DFT code, with the Γ point alone, a cutoff of 400 eV and the PAW files N, O, Y_sv and Zr_sv_GW. The starting structure and the spin came from an earlier search over sites, shapes and spins, in r²SCAN and HSE06 in our DFT code. HSE06 relaxed it at that spin, aiming at forces under 0.05 eV/Å. Each method was then made self-consistent at that one structure and spin, from HSE06's orbitals. The contact term includes VASP's perturbative term for the core's polarisation at N and O, which VASP finds with a GGA's potential in every method. It leaves out the frozen core's polarisation at Y and Zr. The calculation is scalar-relativistic, with no spin–orbit coupling, and so has no g shift and no orbital term. It has no vibrations either. Nuclear spins, moments and abundances are from EasySpin's table, after Stone (IAEA INDC(NDS)-0658 and 0650).", "lab_check": "For nuclei other than transition-metal guests' own, the method passed its check against 73 measured couplings of 45 centres: HSE06's median error in a coupling's size was 7%, with 65 within 30%. DD-PBE0's was 7%, r²SCAN's 10% and PBEsol's 19%. HSE06's median error in 16 measured quadrupole couplings' sizes was 8%, and 58 of 71 centres had the point group of their source's model. Signs weren't checked, and many of the measured values were read from abstracts or from others' tables. Another 8 measured centres have no finished calculation.", "known_error": "In tests in HSE06 on a few centres, the largest coupling of the atom with the most spin changed by up to 7% in a cell twice as large (5 centres, in SiC, AlN, Si₃N₄ and HfO₂), by up to 3% with a higher cutoff and finer grids (9 centres), and by under 1% when relaxed further (10). In the first two of those tests, weaker couplings changed by up to 11% and 6%. All of those were at the Γ point. For five more centres in smaller cells of InGaZnO₄, In₂O₃ and ZnO, three of them at a mean-value point, the higher cutoff and finer grids changed none by over 4%. In narrower gaps the spin reaches further, and the errors are larger: for Se⁺ in Si, in PBEsol, 512 sites on a mesh changed the nearest Si's coupling by about 20%, and a weaker one by over a factor of two. Each PAW file was tested on a few small radicals or free ions, against all-electron X2C in PySCF in the same functional, with the coupling's operator by our own code. Each isotope below has VASP's error in a for the worst test with s-like spin, and for the worst with pure p or d spin, whose a comes from polarisation alone, where there was such a test. Those errors are percentages of the all-electron HSE06 value, and a positive one lies on the side away from zero. With p or d spin, much of r²SCAN's and PBEsol's difference from HSE06 in a is this error in the core's treatment, so b and the atoms' spins compare the functionals more fairly. The field gradients weren't tested in that way. Quadrupole couplings of B, Zn, Ga, Ge and In may be somewhat off. Searching 61 defects again, with three times the random moves, found a lower state at 7 of their 183 stable charges (4%).", "definitions": "Couplings are for H = S·A·I, with the state's whole spin S, and include the sign of the isotope's magnetic moment. The isotropic part a is the contact term. The axial part b is half of the dipolar principal value of largest size, so an axial tensor has a + 2b along its axis and a − b across it. At g = 2, 28.0 MHz splits a line by 1 mT. Vzz is the electric field gradient's principal value of largest size, and η is |Vxx − Vyy|/|Vzz|. In the methods other than HSE06, b and Vzz are from the principal values whose axes lie nearest to HSE06's. An atom's spin is the net spin, in electrons, of all the space that is nearer to it than to any other atom, so a vacancy's is shared among its neighbours. The parts by angular momentum are those within its PAW sphere, which misses much of a diffuse orbital and can take in some of a neighbour's. Places are in Å from the defect's middle. They and the axes are in the Cartesian frame of the primitive cell below. A small v is a vacancy.", "notes": ["A small a of Zr is rough, and wasn't used in finding the point group. The couplings were calculated with VASP's fine grid doubled. "], "structure_in_HSE06": {"in_words": "One N lies 0.83 Å from a 3-fold site of O, with 1 O at 1.38 Å, 2 Zr at 2.17 to 2.28 Å and 1 Y at 3.02 Å. One Y lies on a 7-fold site of Zr, with 6 O at 2.17 to 2.32 Å and 1 N at 3.02 Å. Those two atoms are 3.02 Å apart.", "atoms_as_element_x_y_z_spin": ["N -0.41 0.39 -1.40 0.78", "Y 0.41 -0.39 1.40 0.00", "O -0.24 0.78 -2.72 0.13", "Zr 0.99 2.04 -1.26 -0.01", "O -0.83 1.28 2.03 0.00", "O -1.44 -1.41 0.88 0.00", "O 1.13 -1.88 2.82 0.00", "O 1.91 0.89 0.28 0.01", "Zr -2.27 -0.84 -0.94 -0.01", "O 1.53 -1.92 0.08 0.00", "O 1.56 0.77 3.04 0.00", "O -0.87 2.97 -1.59 0.03", "O -2.88 0.73 -2.27 0.01", "O -0.93 -2.26 -1.61 0.03", "O 2.33 0.76 -2.35 0.00"]}, "spin_on_all_atoms_by_element": {"HSE06": {"N": 0.78, "O": 0.22, "Y": 0.0, "Zr": 0.01}, "DD-PBE0": {"N": 0.77, "O": 0.22, "Y": 0.0, "Zr": 0.01}, "r²SCAN": {"N": 0.76, "O": 0.23, "Y": 0.0, "Zr": 0.01}, "PBEsol": {"N": 0.7, "O": 0.28, "Y": 0.0, "Zr": 0.02}}, "isotopes": {"¹⁴N": {"I": "1", "γ/2π_MHz/T": 3.078, "Q_barn": 0.02044, "natural_abundance_percent": 99.632, "tests_on_radicals": {"with s-like spin": {"all_electron_a_in_HSE06_MHz": 127, "VASP's_error_percent": {"HSE06": 2, "r²SCAN": 13, "PBEsol": 5}}, "with pure p spin": {"all_electron_a_in_HSE06_MHz": 26.2, "VASP's_error_percent": {"HSE06": 6, "r²SCAN": 67, "PBEsol": 22}}, "VASP's_error_in_b_in_HSE06_percent": 3}}, "⁸⁹Y": {"I": "1/2", "γ/2π_MHz/T": -2.095, "natural_abundance_percent": 100.0, "tests_on_radicals": {"with pure d spin": "none", "with s-like spin": {"all_electron_a_in_HSE06_MHz": -782, "VASP's_error_percent": {"HSE06": 3, "r²SCAN": 4, "PBEsol": 3}}, "VASP's_error_in_b_in_HSE06_percent": 8}}, "¹⁷O": {"I": "5/2", "γ/2π_MHz/T": -5.774, "Q_barn": -0.0256, "natural_abundance_percent": 0.038, "tests_on_radicals": {"with s-like spin": {"all_electron_a_in_HSE06_MHz": -275, "VASP's_error_percent": {"HSE06": 3, "r²SCAN": 15, "PBEsol": 6}}, "with pure p spin": {"all_electron_a_in_HSE06_MHz": -58.8, "VASP's_error_percent": {"HSE06": 5, "r²SCAN": 69, "PBEsol": 19}}, "VASP's_error_in_b_in_HSE06_percent": 2}}, "⁹¹Zr": {"I": "5/2", "γ/2π_MHz/T": -3.975, "Q_barn": -0.176, "natural_abundance_percent": 11.22, "tests_on_radicals": {"with pure d spin": {"all_electron_a_in_HSE06_MHz": 241, "VASP's_error_percent": {"HSE06": 16, "r²SCAN": 58}}, "with s-like spin": {"all_electron_a_in_HSE06_MHz": -255, "VASP's_error_percent": {"HSE06": -12, "r²SCAN": -9, "PBEsol": -10}}, "VASP's_error_in_b_in_HSE06_percent": 0}}}, "about_the_shells": "No symmetry was imposed on the runs. The approximate point group has those of the crystal's operations that keep the nearby atoms within 0.07 Å (0.2 Å in a flexible network, if its bonds match), and the main spins and their couplings within 15%, in HSE06 or on a mesh if one was run. Spins and tensors are averaged over it, since the supercell and its k-point often have less symmetry than the defect. Where they split like nuclei by more than that, the group found is too low. A shell is the nuclei of one element that lie about as far from the defect's middle and whose principal values match within about 5% of the largest, by symmetry or by chance. Its values are their mean, and its place, neighbours and axis are those of one of them. Only the defect's own atoms, those with the most spin and the most strongly coupled are given, and none that lies nearly as close to the defect's image in the next cell. The values are for one frozen structure, whose spin can be gathered on fewer atoms than ESR finds. A real centre that hops or tunnels between like distortions shows their average, and one on another of the host's sites may differ.", "approximate_point_group": "C1", "shells": [{"nucleus": "¹⁴N", "count": 1, "role": "the defect's own and the one with the most spin in HSE06", "place_Å": "-0.41 0.39 -1.40", "neighbours": "1 O at 1.38 Å, 2 Zr at 2.17 to 2.28 Å and 1 Y at 3.02 Å", "spin_on_each_atom": {"HSE06": 0.776, "DD-PBE0": 0.766, "r²SCAN": 0.76, "PBEsol": 0.697}, "spin_in_its_sphere_in_HSE06": {"s": 0.021, "p": 0.517}, "isotropic_a_MHz": {"HSE06": 32.1, "DD-PBE0": 29.7, "r²SCAN": 56.5, "PBEsol": 20.3}, "core's_part_of_a_in_HSE06_MHz": -39.9, "axial_b_MHz": {"HSE06": 39.8, "DD-PBE0": 39.4, "r²SCAN": 40.0, "PBEsol": 35.2}, "principal_values_in_HSE06_MHz": [112, -9.17, -6.32], "axis_of_b_in_HSE06": "-0.62 0.77 0.12", "quadrupole_coupling_eQVzz/h_MHz": {"HSE06": -6.8, "DD-PBE0": -6.76, "r²SCAN": -6.8, "PBEsol": -6.29}, "η_in_HSE06": 0.52}, {"nucleus": "⁸⁹Y", "count": 1, "role": "the defect's own", "place_Å": "0.41 -0.39 1.40", "from_the_nearest_atom_with_the_most_spin_Å": 3.02, "neighbours": "6 O at 2.17 to 2.32 Å and 1 N at 3.02 Å", "spin_on_each_atom": {"HSE06": 0.0, "DD-PBE0": 0.0, "r²SCAN": -0.001, "PBEsol": 0.0}, "spin_in_its_sphere_in_HSE06": {"d": -0.001}, "isotropic_a_MHz": {"HSE06": 0.09, "DD-PBE0": 0.07, "r²SCAN": 0.08, "PBEsol": -0.01}, "axial_b_MHz": {"HSE06": -0.09, "DD-PBE0": -0.09, "r²SCAN": -0.06, "PBEsol": -0.08}, "principal_values_in_HSE06_MHz": [0.18, 0.17, -0.08], "axis_of_b_in_HSE06": "0.23 0.05 0.97"}, {"nucleus": "¹⁷O", "count": 1, "place_Å": "-0.24 0.78 -2.72", "from_the_nearest_atom_with_the_most_spin_Å": 1.38, "neighbours": "1 N at 1.38 Å and 3 Zr at 2.29 to 2.32 Å", "spin_on_each_atom": {"HSE06": 0.126, "DD-PBE0": 0.129, "r²SCAN": 0.128, "PBEsol": 0.142}, "spin_in_its_sphere_in_HSE06": {"s": 0.002, "p": 0.093}, "isotropic_a_MHz": {"HSE06": -13.3, "DD-PBE0": -12.2, "r²SCAN": -24.3, "PBEsol": -6.18}, "core's_part_of_a_in_HSE06_MHz": 17.3, "axial_b_MHz": {"HSE06": -23.3, "DD-PBE0": -23.5, "r²SCAN": -22.8, "PBEsol": -24.3}, "principal_values_in_HSE06_MHz": [-59.9, 11.9, 8.11], "axis_of_b_in_HSE06": "-0.60 0.79 0.14", "quadrupole_coupling_eQVzz/h_MHz": {"HSE06": -11.5, "DD-PBE0": -11.4, "r²SCAN": -11.6, "PBEsol": -10.6}, "η_in_HSE06": 0.47}, {"nucleus": "⁹¹Zr", "count": 1, "place_Å": "-1.77 2.33 -3.46", "from_the_nearest_atom_with_the_most_spin_Å": 3.14, "neighbours": "7 O at 2.04 to 2.30 Å", "spin_on_each_atom": {"HSE06": 0.011, "DD-PBE0": 0.011, "r²SCAN": 0.012, "PBEsol": 0.014}, "spin_in_its_sphere_in_HSE06": {"s": 0.003, "p": 0.001, "d": 0.006}, "isotropic_a_MHz": {"HSE06": -16.3, "DD-PBE0": -16.7, "r²SCAN": -16.1, "PBEsol": -18.4}, "axial_b_MHz": {"HSE06": -2.85, "DD-PBE0": -2.93, "r²SCAN": -2.85, "PBEsol": -3.43}, "principal_values_in_HSE06_MHz": [-22.0, -13.6, -13.2], "axis_of_b_in_HSE06": "-0.66 0.69 -0.29", "quadrupole_coupling_eQVzz/h_MHz": {"HSE06": -36.2, "DD-PBE0": -36.2, "r²SCAN": -35.7, "PBEsol": -35.6}, "η_in_HSE06": 0.7}, {"nucleus": "¹⁷O", "count": 1, "place_Å": "-0.93 -2.26 -1.61", "from_the_nearest_atom_with_the_most_spin_Å": 2.71, "neighbours": "3 Zr at 2.07 to 2.12 Å", "spin_on_each_atom": {"HSE06": 0.026, "DD-PBE0": 0.027, "r²SCAN": 0.03, "PBEsol": 0.037}, "spin_in_its_sphere_in_HSE06": {"s": 0.001, "p": 0.022}, "isotropic_a_MHz": {"HSE06": -9.1, "DD-PBE0": -8.91, "r²SCAN": -10.8, "PBEsol": -8.38}, "core's_part_of_a_in_HSE06_MHz": 3.57, "axial_b_MHz": {"HSE06": -4.55, "DD-PBE0": -4.7, "r²SCAN": -5.21, "PBEsol": -5.91}, "principal_values_in_HSE06_MHz": [-18.2, -4.58, -4.51], "axis_of_b_in_HSE06": "0.40 0.92 0.00", "quadrupole_coupling_eQVzz/h_MHz": {"HSE06": -0.98, "DD-PBE0": -0.94, "r²SCAN": -0.85, "PBEsol": -0.84}, "η_in_HSE06": 0.6}, {"nucleus": "⁹¹Zr", "count": 1, "place_Å": "1.32 -0.40 -3.96", "from_the_nearest_atom_with_the_most_spin_Å": 3.19, "neighbours": "7 O at 2.07 to 2.32 Å", "spin_on_each_atom": {"HSE06": 0.007, "DD-PBE0": 0.007, "r²SCAN": 0.007, "PBEsol": 0.009}, "spin_in_its_sphere_in_HSE06": {"s": 0.002, "p": 0.001, "d": 0.004}, "isotropic_a_MHz": {"HSE06": -13.0, "DD-PBE0": -13.9, "r²SCAN": -12.7, "PBEsol": -15.8}, "axial_b_MHz": {"HSE06": -1.85, "DD-PBE0": -1.92, "r²SCAN": -1.84, "PBEsol": -2.26}, "principal_values_in_HSE06_MHz": [-16.7, -11.2, -11.1], "axis_of_b_in_HSE06": "0.61 -0.58 -0.55", "quadrupole_coupling_eQVzz/h_MHz": {"HSE06": -47.3, "DD-PBE0": -47.3, "r²SCAN": -46.2, "PBEsol": -47.1}, "η_in_HSE06": 0.17}, {"nucleus": "¹⁷O", "count": 1, "place_Å": "-0.87 2.97 -1.59", "from_the_nearest_atom_with_the_most_spin_Å": 2.63, "neighbours": "3 Zr at 2.08 to 2.17 Å", "spin_on_each_atom": {"HSE06": 0.029, "DD-PBE0": 0.03, "r²SCAN": 0.033, "PBEsol": 0.04}, "spin_in_its_sphere_in_HSE06": {"s": 0.001, "p": 0.023}, "isotropic_a_MHz": {"HSE06": -4.96, "DD-PBE0": -4.73, "r²SCAN": -7.17, "PBEsol": -3.8}, "core's_part_of_a_in_HSE06_MHz": 3.81, "axial_b_MHz": {"HSE06": -4.77, "DD-PBE0": -4.91, "r²SCAN": -5.38, "PBEsol": -6.03}, "principal_values_in_HSE06_MHz": [-14.5, -0.39, 0.01], "axis_of_b_in_HSE06": "0.31 0.80 -0.51", "quadrupole_coupling_eQVzz/h_MHz": {"HSE06": 0.66, "DD-PBE0": 0.61, "r²SCAN": 0.49, "PBEsol": 0.47}, "η_in_HSE06": 0.88}, {"nucleus": "⁹¹Zr", "count": 1, "place_Å": "-2.27 -0.84 -0.94", "from_the_nearest_atom_with_the_most_spin_Å": 2.28, "neighbours": "6 O at 2.07 to 2.28 Å and 1 N at 2.28 Å", "spin_on_each_atom": {"HSE06": -0.006, "DD-PBE0": -0.006, "r²SCAN": -0.007, "PBEsol": -0.004}, "spin_in_its_sphere_in_HSE06": {"s": -0.002, "p": -0.001, "d": -0.006}, "isotropic_a_MHz": {"HSE06": 9.96, "DD-PBE0": 8.97, "r²SCAN": 10.5, "PBEsol": 7.7}, "axial_b_MHz": {"HSE06": 0.67, "DD-PBE0": 0.64, "r²SCAN": 0.71, "PBEsol": 0.5}, "principal_values_in_HSE06_MHz": [11.3, 9.49, 9.09], "axis_of_b_in_HSE06": "0.90 0.26 -0.35", "quadrupole_coupling_eQVzz/h_MHz": {"HSE06": 29.1, "DD-PBE0": 29.0, "r²SCAN": 28.5, "PBEsol": 27.6}, "η_in_HSE06": 0.14}], "agreement_between_methods": {"about": "Each is against HSE06. The overlap is 1 − Σ|s − s′|/Σ(|s| + |s′|) over all atoms, and is 1 where their spins are the same. The counts and the mean are over the shells above that have a principal value of 5 MHz or more in HSE06, and the mean is of the changes' sizes, in the principal value whose axis lies nearest to that of HSE06's largest. DD-PBE0 has nearly HSE06's share of exact exchange in this host, so their agreement is little test.", "DD-PBE0": {"overlap_of_the_atoms'_spins": 0.99, "shells_with_the_same_sign_of_a": "7 of 7", "same_strongest_shell": true, "mean_change_in_the_largest_principal_value_percent": 3}, "r²SCAN": {"overlap_of_the_atoms'_spins": 0.98, "shells_with_the_same_sign_of_a": "7 of 7", "same_strongest_shell": true, "mean_change_in_the_largest_principal_value_percent": 12}, "PBEsol": {"overlap_of_the_atoms'_spins": 0.92, "shells_with_the_same_sign_of_a": "7 of 7", "same_strongest_shell": true, "mean_change_in_the_largest_principal_value_percent": 15}}, "host_crystal": {"space_group": "P2_1/c", "primitive_cell_Å": ["5.1534 0.0000 -0.0098", "0.0000 5.2249 0.0000", "-0.8617 0.0000 5.2606"], "supercell_matrix": [[-1, -2, -1], [1, -2, 1], [-2, 1, 1]], "nearest_image_Å": 12.5}, "run_times": ["a rough start in PBEsol or PBEsol+U, an HSE06 relaxation, and the couplings in HSE06 and then in the three other methods, in VASP (144 atoms): 13,116 s on 16 vCPUs (Intel Xeon)."]}